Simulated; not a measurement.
{"formula": "LiNbO3", "space_group": "R-3", "property": "shifts of the vibrations at Γ with pressure", "method": {"name": "harmonic modes at Γ, from force constants by perturbation theory in r²SCAN, in cells with 2% less and more volume, with the shape and atoms relaxed", "program": "The DFT code, with our own scripts for the modes and their slopes", "known_error": "In our tests on 14 insulators without moments, half of 62 measured slopes, all under 10 cm⁻¹ per GPa, were met within 0.4, and nine in ten within 1.1."}, "notes": ["A Grüneisen parameter is −d ln ν/d ln V, and a slope is that times the frequency over the bulk modulus, both at zero pressure and 0 K.", "Polar modes are taken at their transverse frequencies.", "In our tests, two codes' Grüneisen parameters differed by up to 0.15 for lines above 170 cm⁻¹, and mostly by up to 0.4 for those from 90 to 150, and none under 90 was compared.", "The remaining notes are on the crystal's structure and ground state.", "A real form can lie above another if it is made at high pressure or temperature. DFT can also misrank two forms, as r²SCAN puts rutile above anatase, and hcp Co above bcc.", "In a wide-gap oxide of Ti, V, Nb, Ta, Mo or W, the gap in r²SCAN is typically 0 to 15% below the measured edge of absorption, by our tests."], "structure": {"cell": {"a": 5.209, "c": 14.218}, "sites": [["Li", "6c", 0, 0, 0.1432], ["Nb", "6c", 0, 0, 0.3562], ["O", "18f", 0.0289, 0.3173, 0.2556]], "relaxed_in": "r²SCAN", "starting_structure": "a measured one from the Crystallography Open Database"}, "values": {"highest_mode_slope_cm-1_per_GPa": 2.4, "highest_mode_gruneisen_parameter": 0.25, "least_gruneisen_parameter_of_modes_from_50_cm-1": 0.25, "modes": [{"frequency_cm-1": 174, "symmetry": "Ag", "allowed_in": "Raman", "gruneisen_parameter": 1.06, "slope_cm-1_per_GPa": 2.2, "kinetic_energy_and_motion": "Nb 89%"}, {"frequency_cm-1": 205, "symmetry": "Eu", "allowed_in": "infrared", "gruneisen_parameter": 6.16, "slope_cm-1_per_GPa": 15.1, "kinetic_energy_and_motion": "Li 93%"}, {"frequency_cm-1": 208, "symmetry": "Eg", "allowed_in": "Raman", "gruneisen_parameter": 2.13, "slope_cm-1_per_GPa": 5.3, "kinetic_energy_and_motion": "O 70%, Li 16%"}, {"frequency_cm-1": 243, "symmetry": "Ag", "allowed_in": "Raman", "gruneisen_parameter": 4.19, "slope_cm-1_per_GPa": 12.2, "kinetic_energy_and_motion": "Li 51%, O 42%"}, {"frequency_cm-1": 245, "symmetry": "Eu", "allowed_in": "infrared", "gruneisen_parameter": 0.81, "slope_cm-1_per_GPa": 2.4, "kinetic_energy_and_motion": "O 79%, Nb 21%; stretches Nb–O"}, {"frequency_cm-1": 258, "symmetry": "Au", "allowed_in": "infrared", "gruneisen_parameter": 1.53, "slope_cm-1_per_GPa": 4.7, "kinetic_energy_and_motion": "O 64%, Li 34%"}, {"frequency_cm-1": 270, "symmetry": "Eg", "allowed_in": "Raman", "gruneisen_parameter": 1.8, "slope_cm-1_per_GPa": 5.8, "kinetic_energy_and_motion": "Li 65%, O 27%"}, {"frequency_cm-1": 289, "symmetry": "Eg", "allowed_in": "Raman", "gruneisen_parameter": 1.17, "slope_cm-1_per_GPa": 4.0, "kinetic_energy_and_motion": "Nb 58%, O 26%, Li 17%"}, {"frequency_cm-1": 297, "symmetry": "Au", "allowed_in": "infrared", "gruneisen_parameter": 2.86, "slope_cm-1_per_GPa": 10.1, "kinetic_energy_and_motion": "Li 54%, O 44%"}, {"frequency_cm-1": 334, "symmetry": "Ag", "allowed_in": "Raman", "gruneisen_parameter": 0.99, "slope_cm-1_per_GPa": 4.0, "kinetic_energy_and_motion": "O 57%, Li 41%"}, {"frequency_cm-1": 397, "symmetry": "Eu", "allowed_in": "infrared", "gruneisen_parameter": 0.72, "slope_cm-1_per_GPa": 3.4, "kinetic_energy_and_motion": "O 97%"}, {"frequency_cm-1": 465, "symmetry": "Ag", "allowed_in": "Raman", "gruneisen_parameter": 0.66, "slope_cm-1_per_GPa": 3.7, "kinetic_energy_and_motion": "O 99%; stretches Nb–O"}, {"frequency_cm-1": 471, "symmetry": "Eg", "allowed_in": "Raman", "gruneisen_parameter": 0.4, "slope_cm-1_per_GPa": 2.2, "kinetic_energy_and_motion": "O 94%; stretches Nb–O"}, {"frequency_cm-1": 507, "symmetry": "Au", "allowed_in": "infrared", "gruneisen_parameter": 0.32, "slope_cm-1_per_GPa": 2.0, "kinetic_energy_and_motion": "O 64%, Nb 29%; stretches Nb–O"}, {"frequency_cm-1": 594, "symmetry": "Eu", "allowed_in": "infrared", "gruneisen_parameter": 0.57, "slope_cm-1_per_GPa": 4.0, "kinetic_energy_and_motion": "O 87%; stretches Nb–O"}, {"frequency_cm-1": 682, "symmetry": "Eg", "allowed_in": "Raman", "gruneisen_parameter": 0.49, "slope_cm-1_per_GPa": 4.0, "kinetic_energy_and_motion": "O 83%; stretches Nb–O"}, {"frequency_cm-1": 730, "symmetry": "Ag", "allowed_in": "Raman", "gruneisen_parameter": 0.38, "slope_cm-1_per_GPa": 3.3, "kinetic_energy_and_motion": "O 99%; stretches Nb–O"}, {"frequency_cm-1": 789, "symmetry": "Au", "allowed_in": "infrared", "gruneisen_parameter": 0.25, "slope_cm-1_per_GPa": 2.4, "kinetic_energy_and_motion": "O 96%; stretches Nb–O"}], "bulk_modulus_GPa": 84, "percent_change_of_axes_for_1_percent_of_volume": {"a": 0.22, "c": 0.57}}, "measured": ["Measured on LiNbO3 (R3c): bulk modulus 112 GPa.", "Measured on LiNbO3 (R3c): bulk modulus 115.4 GPa (single crystal, 298 K, constant E, Reuss value from measured single-crystal elastic constants)."], "ground_state": {"method": "r²SCAN", "program": "dft", "energy_above_hull_meV_per_atom": 31, "magnetic_order": "none"}, "notes_on_the_results": {"notes": ["A separate calculation of its harmonic spectrum, by frozen waves, found no imaginary mode at its own wavevectors.", "The remaining notes are on the crystal's structure and ground state.", "The crystal lies 31 meV per atom above another structure of this formula, a measured one (COD 2101175) in space group R3c."]}, "run_times": {"this_property": ["r²SCAN relaxation in a fixed cell, 5 runs (10 atoms, 7×7×7 k-mesh): from 6 s (1 step) to 10 s (4 steps) on 16 vCPUs (AMD EPYC), summing to 43 s.", "r²SCAN DFPT Γ-point phonons with their ground state, 3 runs (10 atoms, 98 k-points): 8 to 12 s each on 16 vCPUs (AMD EPYC), summing to 30 s.", "Together these used 19 vCPU-minutes."]}}